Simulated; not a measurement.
{"formula": "BaAs2O6", "space_group": "C2/c", "property": "point defect", "of": {"defect": "C on O's site", "site": ["O", "8f", 0.1443, 0.2678, 0.6459]}, "method": {"name": "r²SCAN supercell at one k-point, searched from several starting structures in PBEsol, corrected for its size, and set against HSE06's band edges", "program": "VASP 6.6.1, with our DFT code for the band edges and the permittivity, and pydefect 0.10.1 for the correction", "known_error": "Twenty-four acceptors' levels were 0.26 eV from measured ones on average, and mostly too deep; formation energies were 0.5 eV off for Schottky and Frenkel pairs, nearly all in halides, and a like calculation of neutral oxygen vacancies was 0.8 eV off."}, "notes": ["The remaining notes are on the crystal's structure and ground state.", "A real form can lie above another if it is made at high pressure or temperature. DFT can also misrank two forms, as r²SCAN puts rutile above anatase, and hcp Co above bcc.", "The gap in r²SCAN is typically 20 to 30% too narrow, by our tests."], "caution": "Some of these results are doubtful; see the notes after them.", "structure": {"cell": {"a": 7.358, "b": 17.848, "c": 4.991, "beta": 128.47}, "sites": [["Ba", "4e", 0, 0.1442, 0.25], ["As", "4e", 0, 0.5344, 0.25], ["As", "4e", 0, 0.6878, 0.25], ["O", "8f", 0.1443, 0.2678, 0.6459], ["O", "8f", 0.1776, 0.4695, 0.6059], ["O", "8f", 0.1834, 0.3844, 0.0374]], "relaxed_in": "r²SCAN", "starting_structure": "a calculated one from the Materials Project"}, "values": {"stable_charges": null, "transition_levels": null, "formation_energy_with_fermi_level_at_valence_band_top_eV": null, "formation_energy_with_fermi_level_in_mid_gap_eV": null}, "ground_state": {"method": "r²SCAN", "program": "our DFT code", "energy_above_hull_meV_per_atom": 10, "magnetic_order": "none"}, "notes_on_the_results": {"notes": ["Charges from +4 to −2 were calculated, in a supercell of 72 atoms whose images lie 9.8 Å apart. There, at one mean-value k-point, away from Γ, VASP relaxed 24 defect structures with PBEsol, and then, with r²SCAN, the best at each charge that the defect held. A relaxation stops, often at its first step in the second functional, once it is predicted to gain under 4 meV more in the first or 8 meV in the second, and that gain is counted. One that runs out of steps may have up to 50 meV left. The size correction (after Kumagai and Oba) uses a static permittivity of 9.1 to 10.0 by axis. Of three sites it is on the one that is lowest at a charge of −2, by 0.16 and 0.82 eV in PBEsol. Its other charges were started only there, and on another site its levels may differ.", "The band edges are HSE06's, by our DFT code, 5.0 eV apart. Aligned by the mean electrostatic potential, HSE06's valence-band top lies 0.79 eV below r²SCAN's, and its conduction-band bottom 0.42 eV above r²SCAN's, whose gap is 3.80 eV with the supercell's settings. Unless it is said below, a deep level stays put while those edges move, so its depth changes by that edge's shift.", "The defect's levels aren't settled, since at a charge of +2 the whole cell rearranged. Started from the same rearrangement, the perfect supercell gains nothing that matters in PBEsol, so the rearrangement is the defect's own, and reaches too far for this cell.", "The study goes on without counting those runs of the defect, so none of the numbers below is settled. As the Fermi level rises through the gap, the defect's charge goes from +4 to +1, then 0, then −1, then −2. (+4/+1) isn't settled: at a charge of +3, the search for a trapped electron found only one that has at most a quarter of its orbital on any one atom, and whose depth this method can't give. Such a carrier can still be a small polaron that one atom shares with its neighbours. By r²SCAN or r²SCAN+rVV10, with the self-interaction taken out, most that we examined had over two thirds of their orbital on seven atoms. Whatever that state's energy, the charges +4 and +2 cross 1.93 eV above the valence-band top and 3.08 eV below the conduction-band bottom. The charge of +1 may not be stable at all, since the state at a charge of +3 may lie lower. (+1/0) lies 2.73 eV above the valence-band top and 2.27 eV below the conduction-band bottom. (0/−1) lies 3.55 eV above the valence-band top and 1.45 eV below the conduction-band bottom. (−1/−2) lies 3.99 eV above the valence-band top and 1.01 eV below the conduction-band bottom.", "At a charge of −2, it has 1 O at 1.18 Å, where O had 1 As at 1.65 Å (of which 1 As is now 2.42 Å away), and lies 0.8 Å off the site, and one O atom has moved 1.5 Å towards the defect's site. At a charge of −1, with one unpaired electron and 79% of the atoms' spin on one C and one O, it has 1 O at 1.27 Å, where O had 1 As at 1.65 Å (of which 1 As is now 1.96 Å away), and lies 0.5 Å off the site, and one O atom has moved 1.6 Å towards the defect's site. At a charge of 0, it has 1 O at 1.19 Å, where O had 1 As at 1.65 Å (of which 1 As is now 2.08 Å away), and lies 0.4 Å off the site, and one O atom has moved 1.8 Å towards the defect's site. At a charge of +1, with one unpaired electron and 75% of the atoms' spin on one As and three O, it has 2 O at 1.24 Å, where O had 1 As at 1.65 Å (of which 1 As is now 2.03 Å away), and lies 0.5 Å off the site, and 2 O atoms have moved 1.7 to 2.0 Å towards the defect's site. At a charge of +4, it has 2 O at 1.22 to 1.35 Å, where O had 1 As at 1.65 Å (of which 1 As is now 2.04 Å away), and lies 1.4 Å off the site, and one O atom has moved 1.2 Å towards the defect's site.", "Formation energy, not settled: 5.12 eV with the Fermi level in mid-gap (−2.55 eV at the valence-band top and 2.89 eV at the conduction-band bottom), under the conditions of growth that favour the defect most, with chemical potentials, counted from the elements at 0 K, of −1.43 eV for C and −1.44 eV for O, in equilibrium with solid Ba₂As₂O₇ from the Materials Project, solid As₂O₃ from the Materials Project and solid BaCO₃ from the Materials Project. Where the energy is below zero, the defect would form until it had moved the Fermi level.", "At a charge of 0 the defect can capture a hole from the valence-band top, which frees 2.73 eV. Its luminescence isn't settled, since its levels aren't, so these numbers are only for information. The atoms then rearrange, by 17.7 amu^½ Å in mass-weighted distance, and give 1.84 eV to phonons, so the emission peaks at 0.89 eV. Of that relaxation, 0.33 eV is the correction for the cell's size, mostly for the ions' polarisation beyond it. The motion and its forces are only those within the cell. An atom moves by 1.5 Å or more, so that distance is too long if a like site lies nearer. By the forces that set off that motion, the phonons' mean energy is 30 meV, and so the Huang–Rhys factor is 62. That makes the band 0.55 eV wide at half its height in the cold, and 0.77 eV at 300 K. The two states' parabolas cross 0.11 eV up, which is the classical barrier to capture without light. Any error in HSE06's gap passes into these energies.", "At a charge of +4, +3 and +2 at least one starting structure didn't settle, or rearranged the whole cell, and is left out.", "These further numbers aren't settled. Another state at a charge of +2 isn't counted, since the whole cell rearranged. A state at a charge of +3 isn't counted, since a carrier might trap itself more deeply. If they are counted, then by r²SCAN's own states, at +4, +3, +2, +1, 0, −1 and −2, (+4/+2) lies 1.65 eV above the valence-band top, the metastable (+4/+3) lies 1.65 eV above the valence-band top and (+2/+1) lies 1.86 eV above the valence-band top. At a charge of +3 the search for a trapped electron found one that is bound by 3.58 eV, but only 24% of it lies on its leading atom.", "No charge more positive than +4 was calculated, though it may reach one, so a level may be missing, and the formation energy too high. Only the nearest neighbours are listed, so longer bonds may be left out.", "The remaining notes are on the crystal's structure and ground state.", "The crystal lies 10 meV per atom above another structure of this formula, one built by analogy with a form of SrAs₂O₆, in space group P6_3/mcm."]}, "run_times": {"this_property": ["Our DFT code, r²SCAN single point (18 atoms, 36 k-points): 9 s on 4 vCPUs (AMD EPYC).", "Our DFT code, HSE06 single point (18 atoms, 24 k-points): 38 s on 16 vCPUs (AMD EPYC).", "Our DFT code, r²SCAN single point with band energies (18 atoms, 72 k-points, bands at 4 k-points): 16 s on 4 vCPUs (AMD EPYC).", "Our DFT code, r²SCAN DFPT Γ-point phonons, permittivity and Born charges with their ground state (18 atoms, 36 k-points, further k-points of its own for the field's response): 40 s on 16 vCPUs (AMD EPYC).", "pydefect, finite-size charge corrections, 33 runs: 2 to 6 s each on 4 vCPUs, summing to 89 s.", "Its runs, timed or not, include those on the perfect crystal, and any on an element, but not those behind its hull of competing phases."]}}